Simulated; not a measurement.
{"formula": "VCrPt3", "space_group": "C2/c", "property": "magnetic ground state among collinear orders", "method": {"name": "r²SCAN", "program": "dft", "known_error": "On metals of V to Ni other than oxides and halides in our tests, it told rightly whether a magnet has a net moment or is an antiferromagnet in 82 of 96, made strong magnets' net moments 14% too large on average, and gave moments to 13 of 22 that have no magnetic order. Its competing phases and elements may have used any of our builds. Put on one zero, their energies agreed within 0.13 meV per atom in nine of ten, but about one magnetic run in fifty ended in another state."}, "notes": ["The moments are spins alone, and a site's is that within a sphere whose radius is about 0.4 of its atom's shortest bond.", "A label such as Pt3 counts that element's sites, in the structure's order.", "The values with spin–orbit coupling rest on a further run, with no atom moved and the spins started along c. All the others leave it out.", "r²SCAN puts the magnetic metals Cr, Fe and Co too low in energy beside many of their compounds, so one that has been made can seem unstable, most of all where that element is among its competing phases.", "Plain r²SCAN's moments in the antiferromagnetic metals that we tested were about right where the measured ones are large, but 1 to 2 μB too high where those are about 2 μB or less. Plain r²SCAN also gives moments, small or large, to many metals that have no magnetic order."], "caution": "Some of these results are doubtful; see the notes after them.", "structure": {"cell": {"a": 4.708, "b": 13.919, "c": 4.698, "beta": 108.73}, "sites": [["V", "4e", 0, 0.1454, 0.25], ["Cr", "4e", 0, 0.3518, 0.25], ["Pt", "4e", 0, 0.5549, 0.25], ["Pt", "4e", 0, 0.7494, 0.25], ["Pt", "4e", 0, 0.9455, 0.25]], "relaxed_in": "r²SCAN", "starting_structure": "a calculated one from the Alexandria database"}, "values": {"magnetic_order": "antiferromagnetic", "kind_of_order_is_decided_in_this_method": true, "net_moment_μB_per_formula_unit": 0.0, "site_moments_μB": {"V": [1.52, -1.52], "Cr": [2.99, -2.99], "Pt3": [0.05, -0.05]}, "with_spin_orbit": {"sizes_of_spin_moments_μB": {"V": 1.49, "Cr": 2.97}}, "without_it_on_the_same_k_points": {"sizes_of_spin_moments_μB": {"V": 1.52, "Cr": 2.99}}, "list_of_orders": [{"order": "the ground state's order (spins opposed in all of the Cr–V pairs at 2.74 Å, all at 2.89 Å, none at 3.80 Å and 5/6 of the V–V pairs at 4.69 Å)", "energy_meV_per_magnetic_atom": -81}, {"order": "spins opposed in all of the Cr–V pairs at 2.74 Å, none at 2.89 Å, all at 3.80 Å and none of the V–V pairs at 4.69 Å", "energy_meV_per_magnetic_atom": -31}, {"order": "spins opposed in all of the Cr–V pairs at 2.74 Å, none at 2.89 Å, all at 3.80 Å and 1/3 of the V–V pairs at 4.69 Å", "energy_meV_per_magnetic_atom": -20}, {"order": "Cr opposed to V (spins opposed in all of the Cr–V pairs at 2.74 Å, all at 2.89 Å, all at 3.80 Å and none of the V–V pairs at 4.69 Å)", "energy_meV_per_magnetic_atom": 0}]}, "ground_state": {"method": "r²SCAN", "program": "dft", "energy_above_hull_meV_per_atom": 60}, "notes_on_the_results": {"notes": ["By their coarse meshes of k-points, the list's energies can be several meV off.", "Spins are opposed in all of the Cr–V pairs at 2.74 Å and in all at 2.87 Å.", "This is the lowest state found from 23 collinear starts. The list's distances and energies, per V or Cr atom, are from rougher runs with fewer k-points, on the structure relaxed from parallel spins. With the two compared states relaxed and with the full k-points, this state lies 84 meV per V or Cr atom below the state that parallel spins led to. Some spins of a parallel start turned over by themselves, so there is no relaxed parallel state to compare with. The list leaves out further states, from −15.3 up.", "In its magnetic order, a distortion shifts atoms by up to 0.01 Å, which is averaged out in the structure that is given."]}}